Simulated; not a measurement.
{"formula": "CsRbPtH2", "space_group": "R3m", "property": "effective masses", "method": {"name": "r²SCAN+rVV10 without spin–orbit coupling or phonons, as the bare bands' conductivity masses, averaged over each edge's carriers at 300 K", "program": "The DFT code and BoltzTraP2 26.3.1", "known_error": "We have no test on bands as narrow as its holes', whose masses depend strongly on the functional, and whose real carriers often hop as small polarons, while in our tests the electrons' masses of 12 semiconductors were 8% off HSE06's."}, "notes": ["A carrier's mass is the harmonic mean over directions.", "The distance to the next band is the least at one k-point, among the states within 0.1 eV of the edge.", "Spin–orbit coupling on its heavy atoms can change the masses markedly.", "Spin–orbit coupling splits a degenerate valence top, and can make the holes' density-of-states mass lighter.", "Values are capped at 50 mₑ. A heavier mass is only rough, and the interpolation's noise can make it far too light.", "Coordinates of k are in the reciprocal axes of the conventional cell.", "The remaining notes are on the crystal's structure and ground state.", "The gap in r²SCAN+rVV10 is typically 20 to 30% too narrow, by our tests.", "With spin–orbit coupling a gap in r²SCAN+rVV10 is usually too narrow, so it needn't be nearer the real one than the gap without."], "caution": "Some of these results are doubtful; see the notes after them.", "structure": {"cell": {"a": 5.33, "c": 17.868}, "sites": [["Cs", "3a", 0, 0, 0], ["Rb", "3a", 0, 0, 0.4905], ["Pt", "3a", 0, 0, 0.7427], ["H", "3a", 0, 0, 0.6494], ["H", "3a", 0, 0, 0.8348]], "relaxed_in": "r²SCAN+rVV10", "starting_structure": "a calculated one from the Open Quantum Materials Database"}, "values": {"electron_mass_mₑ": 0.75, "electron_masses_by_direction_mₑ": {"in the ab plane": 0.85, "along c": 0.6}, "electron_density_of_states_mass_mₑ": 2.5, "effective_density_of_conduction_states_at_300_K_per_cm3": 9.8e+19, "conduction_bottom_at": "near k = (0, 0.36, 0.11)", "distance_to_the_next_conduction_band_eV": 1.8, "hole_mass_mₑ": 46, "hole_masses_by_direction_mₑ": {"in the ab plane": 33, "along c": "over 50"}, "hole_density_of_states_mass_mₑ": 44, "effective_density_of_valence_states_at_300_K_per_cm3": 7.3e+21, "valence_top_at": "zone-boundary point k = (0, 0, 1.5)", "distance_to_the_next_valence_band_eV": 0.0}, "ground_state": {"method": "r²SCAN+rVV10", "program": "dft", "energy_above_hull_meV_per_atom": 24, "magnetic_order": "none"}, "notes_on_the_results": {"notes": ["Holes, whose edge lies at the zone-boundary point k = (0, 0, 1.5): 32.7 mₑ in the ab plane and 250 along c, with a harmonic mean of 46.1. Their density-of-states mass, with all bands and valleys, is 43.7 mₑ. Two bands meet at the edge, to within 5 meV.", "HSE06 puts the valence top near k = (0.33, 0.33, 0), so the holes' masses may differ from these."]}, "run_times": {"this_property": ["r²SCAN+rVV10 single point with band energies, 2 runs (5 atoms, 108 k-points): 6 s (bands at 1 k-point) and 13 s (bands at 49 k-points) on 4 vCPUs.", "r²SCAN+rVV10 single point with band energies, 4 runs (5 atoms, 108 k-points): from 4 s (bands at 246 k-points) to 7 s (bands at 320 k-points) on 16 vCPUs, summing to 20 s.", "BoltzTraP2, band interpolation and Boltzmann transport (5 atoms, 6 bands, 506 irreducible k-points): 6 s on 4 vCPUs (AMD EPYC).", "Together these used 7.0 vCPU-minutes."]}}